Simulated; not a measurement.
{"formula": "TiCrP", "space_group": "P-62m", "property": "relaxed structure and formation energy", "method": {"name": "r²SCAN", "program": "dft", "known_error": "On magnetic metals in our tests, it missed measured formation enthalpies by 0.08 eV per atom and volumes by 2% on average. Its competing phases and elements may have used any of our builds. Put on one zero, their energies agreed within 0.13 meV per atom in nine of ten, but about one magnetic run in fifty ended in another state."}, "notes": ["A learned potential took the relaxation's first steps, and DFT finished it. No distortion of lower symmetry was looked for, except any that an order of spins or orbitals brings, so the crystal may be unstable against one.", "The hull is built from a list of measured and predicted phases of these elements, in the same method. Most of those were relaxed by a learned potential and then loosely by DFT, which in a few left the potential's cell as it was.", "In our tests the cohesive energies of 22 transition metals missed by 0.4 eV per atom on average, and a compound carries its elements' errors in proportion.", "The states at the Fermi level are averaged over about 0.1 eV.", "A label such as P1 counts that element's sites, in the structure's order.", "r²SCAN puts the magnetic metals Cr, Fe and Co too low in energy beside many of their compounds, so one that has been made can seem unstable, most of all where that element is among its competing phases. In our tests, the formation energies of CoSb, Co₂P, Zr₂Co, HfCo₂, FeGe, FeSi and Cr₃Si lay about 0.1 to 0.2 eV per atom above measured ones, but those of Pt's alloys with Cr or Fe (CrPt₃, FePt, FePt₃ and Fe₃Pt) lay about as far below."], "caution": "Some of these results are doubtful; see the notes after them.", "structure": {"cell": {"a": 6.378, "c": 3.235}, "sites": [["Ti", "3f", 0.4048, 0, 0], ["Cr", "3g", 0.7466, 0, 0.5], ["P", "1a", 0, 0, 0], ["P", "2d", "1/3", "2/3", 0.5]], "relaxed_in": "r²SCAN", "before_relaxation": {"source": "a measured one from the Crystallography Open Database", "space_group": "P-62m", "cell": {"a": 6.4, "c": 3.29}, "sites": [["Ti", "3f", 0.4063, 0, 0], ["Cr", "3g", 0.7464, 0, 0.5], ["P", "1a", 0, 0, 0], ["P", "2d", "1/3", "2/3", 0.5]]}}, "values": {"formation_energy_eV_per_atom": -0.939, "energy_above_hull_meV_per_atom": 5, "cohesive_energy_eV_per_atom": 4.79, "band_gap_eV": 0.0, "states_at_fermi_level_per_eV_per_atom": 0.4, "unenhanced_sommerfeld_coefficient_mJ_per_K2_per_mol_of_atoms": 0.95, "density_g_per_cm3": 5.72, "volume_Å3_per_atom": 12.66, "magnetic_order": "ferromagnetic", "kind_of_order_is_decided_in_this_method": true, "net_moment_μB_per_formula_unit": 0.28, "dimensions_of_bonding": 3, "is_polar": false, "nearest_neighbours_Å": {"Cr–P": 2.29, "Ti–P": 2.52}, "neighbours": {"Ti": "5 P (4 at 2.52 and 1 at 2.58 Å), 6 Cr (2 at 2.71 and 4 at 2.78 Å) and 6 Ti (2 at 3.23 and 4 at 3.36 Å)", "Cr": "4 P (2 at 2.29 and 2 at 2.42 Å), 6 Ti (2 at 2.71 and 4 at 2.78 Å) and 2 Cr at 2.80 Å [CrP₄ tetrahedron, angles 90 to 117°]", "P1": "6 Cr at 2.29 Å and 3 Ti at 2.58 Å [PCr₆Ti₃ tricapped trigonal prism]", "P2": "3 Cr at 2.42 Å and 6 Ti at 2.52 Å"}, "lowest_mixture_of_other_formulas": [{"formula": "TiP", "space_group": "P6_3/mmc", "share_of_atoms": 0.667, "formation_energy_eV_per_atom": -1.314, "structure_is_from": "the Materials Project"}, {"formula": "Cr", "share_of_atoms": 0.333}], "energy_above_that_mixture_meV_per_atom": -62}, "measured": ["Measured at an unlisted temperature: a = 6.400 Å and c = 3.290 Å (Neorganicheskie Materialy 38, 1077, 2002; COD 1531105). The relaxed volume is 2.4% smaller. In the measured cell, the relaxed fractional coordinates put every atom within 0.01 Å of its measured place.", "Measured: volume 12.96 Å³/atom (diffraction)."], "notes_on_the_results": {"notes": ["Through its 5 P, Ti shares edges with 6 Ti and 6 Cr, and corners with 10 Ti (Ti–P–Ti 120 to 135°) and 6 Cr. Through its 4 P, Cr shares edges with 6 Ti and 2 Cr, and corners with 6 Ti and 10 Cr (Cr–P–Cr 90 to 139°).", "The formation energy is relative to ω-Ti (lower in r²SCAN than its usual form), antiferromagnetic bcc Cr and black P (measured enthalpies usually start from red P or else from white P, which lies higher).", "The crystal lies 5 meV per atom above another structure of this formula, one built by analogy with a form of TiVP, in space group Pnma. That structure has a formation energy of −0.944 eV per atom and 13.3 Å³ per atom, and is listed with 12 atoms in its primitive cell. On its own mesh of k-points, that structure's gap is zero in r²SCAN (a full calculation may find another magnetic order, and a gap that differs by about 1 eV).", "The relaxed crystal is itself among the listed phases, one from the Materials Project, and the Materials Project or the COD lists a sample in its space group.", "DFT often gives a metal weak moments that the real one lacks, so this one's may not be real."]}, "run_times": {"relaxation_and_ground_state": ["r²SCAN single point, 12 runs (9 atoms): from 8 s (432 k-points, light settings) to 35 s (1,024 k-points, spin-polarised) on 4 vCPUs (AMD EPYC), summing to 4.4 min.", "r²SCAN single point, 5 runs (18 atoms, spin-polarised, light settings): from 14 s (6×6×6 k-mesh) to 26 s (216 k-points) on 16 vCPUs (AMD EPYC), summing to 98 s.", "r²SCAN relaxation, 4 runs (9 atoms): from 8 s (396 k-points, spin-polarised, 2 steps) to 23 s (396 k-points, spin-polarised, 9 steps) on 16 vCPUs (AMD EPYC), summing to 61 s.", "r²SCAN single point, 5 runs (9 atoms, 432 k-points, spin-polarised, light settings): 44 s to 4.9 min each on 4 vCPUs (AMD EPYC), summing to 17 min.", "r²SCAN single point, 4 runs (spin-polarised): from 32 s (18 atoms, 8×8×8 k-mesh) to 3.4 min (9 atoms, 432 k-points, light settings) on 16 vCPUs (AMD EPYC), summing to 7.4 min.", "r²SCAN relaxation, 4 runs (18 atoms, spin-polarised): from 1.8 min (8×8×8 k-mesh, 4 steps) to 6.9 min (144 k-points, 8 steps) on 16 vCPUs (AMD EPYC), summing to 18 min.", "r²SCAN single point with band energies (9 atoms, 1,024 k-points, bands at 196 k-points, spin-polarised): 27 s on 16 vCPUs (AMD EPYC).", "Together these used 8.9 vCPU-hours."]}}